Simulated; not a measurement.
{"formula": "YZrCu", "space_group": "C2/m", "property": "optical response and colour of a metal", "method": {"name": "r²SCAN", "program": "dft", "known_error": "In our tests on 21 metals, its reflectance near 633 nm missed the measured one by 4 percentage points in the median, but by 19 to 28 in copper, TiN and AuAl₂, and in an earlier test by 38 in VN."}, "notes": ["The spectrum is that of independent particles, without local fields or spin–orbit coupling. The free electrons' damping isn't calculated, but taken as 0.1 eV. The transitions between bands are smeared by 0.1 eV, and their lifetimes, which would smooth peaks and dips, are left out.", "A reflectance is a flat surface's at normal incidence, and the colour is that of its mirror reflection in daylight. They and ε are means over polarisations. The film is free-standing and has that mean ε, and the sunlight is AM1.5G. The sphere is far smaller than the wavelength, and a value for a range is a mean over photon energy.", "r²SCAN puts the filled d bands of Cu too high, so any transitions from them begin too low, in a true metal by some tenths of an eV.", "The lowest plasmon is taken as the first energy at which ε₁ rises through zero with an ε₂ under 2, or under 5 if that zero is sharp. The strongest peak of energy loss can lie far higher. Over 8 eV ε₁ often grazes zero, so the plasmon can be many eV wide, and another zero could have counted. Its energy hasn't been tested against measurement."], "values": {"unscreened_plasma_energy_of_free_electrons_eV": 2.59, "least_unscreened_plasma_energy_over_polarisations_eV": 1.97, "polarisation_of_plasmon_and_onset": "in the direction in which the crystal conducts best", "lowest_plasmon_eV": 13.68, "interband_onset_eV": null, "reflectance_percent": {"450 nm": 59, "550 nm": 59, "633 nm": 61, "650 nm": 61}, "permittivity_at_633_nm": {"ε1": -6.0, "ε2": 21}, "interband_ε2": {"0.5 eV": 64, "0.75 eV": 49, "1 eV": 40, "1.25 eV": 40, "1.5 eV": 35, "2 eV": 21, "3 eV": 10, "5 eV": 6.2}, "plasmonic_quality_−ε1/ε2_at_633_nm": 0.29, "colour_CIELAB": {"L*": 81, "a*": 1, "b*": 1, "C*": 2}, "sunlight_absorbed_by_an_opaque_piece_percent": 39, "daylight_through_a_10_nm_film_percent": 23, "width_of_hyperbolic_range_eV": 0.0, "absorption_of_a_small_sphere_in_water_um2_per_um3": {"400 to 700 nm": 18, "700 to 1350 nm": 4.0}, "mean_interband_ε2_from_800_to_2500_nm": 44}, "structure": {"cell": {"a": 10.654, "b": 3.437, "c": 8.427, "beta": 121.57}, "sites": [["Y", "4i", 0.071, 0, 0.3391], ["Zr", "4i", 0.3414, 0, 0.9443], ["Cu", "4i", 0.357, 0, 0.3362]], "relaxed_in": "r²SCAN", "starting_structure": "a calculated one from the Alexandria database"}, "ground_state": {"method": "r²SCAN", "program": "dft", "energy_above_hull_meV_per_atom": 72, "magnetic_order": "none"}, "notes_on_the_results": {"notes": ["The free electrons' plasma energy is 2.59 eV (3.1 along b, 2.6 at 9° from a and 2.0 nearly perpendicular to the ab plane). The plasmon is given for light polarised in the direction in which the crystal conducts best. That polarisation's ε₁ first rises through zero at 0.44 eV, but with an ε₂ of 79 that is too damped to count as a plasmon. The lowest zero that is sharp, or has little loss, is the plasmon at 13.68 eV.", "For light polarised in the direction in which the crystal conducts best, the ε₂ of the transitions between bands is already over 1 at 0.3 eV, the lowest energy that is looked at, so no onset is given. A clear window, in which it stays under 1 just above the plasmon, is looked for only where the plasmon lies under 5 eV.", "At 633 nm, depending on the polarisation, the reflectance runs from 57 to 63%, a contrast of 6 points.", "The absorption of a small sphere of it in water has no strong, clear peak between 0.5 and 5 eV, but rises to 85 μm² per μm³ by 5 eV. The sphere's plasmon needs ε₁ near −3.5 and a small ε₂.", "From 3.35 eV to 4.36 eV, ε₁ is negative for one polarisation and positive for another, and that is the widest of several such stretches. But to count as hyperbolic it has to be larger in size than ε₂ in both, and no such range is 0.05 eV wide. Within that stretch it comes nearest at 3.88 eV, where ε is −3.3 + 7.4i at 8° from a and 1.5 + 7.7i nearly perpendicular to the ab plane."]}, "run_times": {"this_property": ["r²SCAN single point with independent-particle optics (6 atoms, 480 k-points, 240-point k-mesh for the optics, 101 bands, k·p interpolation between the k-points): 2.0 min on 4 vCPUs (Intel Xeon)."]}}